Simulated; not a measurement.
{"formula": "Ca2HfO4", "space_group": "Pbca", "property": "lattice thermal conductivity", "of": {"temperature_K": 300}, "method": {"name": "the phonons' Boltzmann equation with three-phonon, four-phonon and isotope scattering, and wave-like tunnelling between branches, on forces from r²SCAN", "program": "The DFT code, phono3py 4.13 and FourPhonon 1.3, with our own scripts for the force constants", "known_error": "In our test of r²SCAN near 300 K on 44 crystals that are bonded in three dimensions, it lay typically 13% above single crystals' measured values and 50% above polycrystals', and one in ten was off by a factor of 2."}, "notes": ["The crystal is taken as perfectly ordered, and any mixing of its elements on one kind of site, as in a solid solution, would usually lower the conductivity, and greatly if their masses differ widely.", "The conductivity is a mean over directions, for the perfect lattice as it is at 0 K, whether or not that survives to this temperature.", "The force constants were fitted to the forces in 50 randomly displaced supercells, with Born charges found by perturbation theory with r²SCAN.", "The strongest bonds set the cubic forces' share, which says little of a loosely held atom.", "The carriers' medians are weighted by the heat that each mode carries, and that of the free path needn't be the product of the other two. These medians follow whichever modes still carry the heat, so more scattering can raise them.", "Branches are counted from the lowest at each wavevector.", "The phonons' mesh has 189 wavevectors, and a listed mode's share of the heat is that of all its equivalent wavevectors together. The modes nearest Γ also stand for the longer waves that the mesh misses, so their shares, and those of the lowest frequencies, depend on the mesh.", "Tunnelling between branches is in the conductivity, and is left out of the shares of the heat and of the medians.", "An element's sites are numbered in the order in which the structure lists them.", "Wavevectors q are in the reciprocal axes of the conventional cell.", "The values leave out spin–orbit coupling.", "The remaining notes are on the crystal's structure and ground state.", "The gap in r²SCAN is typically 20 to 30% too narrow, by our tests."], "caution": "The crystal's structure or ground state is in some doubt; see the notes after the results.", "values": {"conductivity_W_per_m_K": 5.1, "conductivity_by_axis_W_per_m_K": {"a": 5.5, "b": 5.1, "c": 4.7}, "isotopically_pure_conductivity_W_per_m_K": 5.2, "conductivity_in_100_nm_grains_W_per_m_K": 3.7, "conductivity_by_axis_within_one_100_nm_grain_W_per_m_K": {"a": 4.0, "b": 3.8, "c": 3.2}, "frequency_below_which_heat_is_carried_in_100_nm_grains_cm-1": {"50%": 75, "90%": 273}, "percent_of_heat_by_the_lowest_three_branches_in_100_nm_grains": 45, "lattice_thermal_diffusivity_mm2_per_s": 2.1, "isochoric_heat_capacity_MJ_per_m3_K": 2.44, "heat_carriers": {"median_free_path_nm": 32, "median_speed_km_per_s": 2.9, "median_lifetime_ps": 11, "percent_of_heat_capacity_that_carries_half_the_heat": 0.68}, "frequency_below_which_heat_is_carried_cm-1": {"50%": 66, "90%": 210}, "percent_of_heat_by_frequency_cm-1": {"0 to 50": 35, "50 to 100": 40, "100 to 150": 7, "150 to 200": 7, "200 to 250": 3, "250 to 300": 2, "300 to 350": 2, "over 350": 4}, "percent_of_heat_by_branch": {"1": 19, "2": 24, "3": 14, "4": 5, "5": 10, "6": 2, "7 to 84": 25}, "modes_that_carry_the_most_heat": [{"branch": 1, "at": "q = (1/9, 0, 0)", "equivalent_wavevectors": 2, "frequency_cm-1": 24, "speed_km_per_s": 3.6, "lifetime_ps": 84, "percent_of_heat": 3.6}, {"branch": 2, "at": "q = (0, 0, 1/3)", "equivalent_wavevectors": 2, "frequency_cm-1": 34, "speed_km_per_s": 3.4, "lifetime_ps": 54, "percent_of_heat": 3.5}, {"branch": 3, "at": "q = (1/9, 0, 0)", "equivalent_wavevectors": 2, "frequency_cm-1": 39, "speed_km_per_s": 5.7, "lifetime_ps": 28, "percent_of_heat": 3.0}, {"branch": 3, "at": "q = (1/9, 1/7, 0)", "equivalent_wavevectors": 4, "frequency_cm-1": 67, "speed_km_per_s": 5.9, "lifetime_ps": 11, "percent_of_heat": 2.9}, {"branch": 2, "at": "q = (1/9, 1/7, 0)", "equivalent_wavevectors": 4, "frequency_cm-1": 37, "speed_km_per_s": 3.4, "lifetime_ps": 33, "percent_of_heat": 2.9}, {"branch": 5, "at": "q = (1/9, 1/7, 1/3)", "equivalent_wavevectors": 8, "frequency_cm-1": 85, "speed_km_per_s": 4.8, "lifetime_ps": 8.3, "percent_of_heat": 2.8}, {"branch": 3, "at": "q = (0, 1/7, 0)", "equivalent_wavevectors": 2, "frequency_cm-1": 52, "speed_km_per_s": 5.8, "lifetime_ps": 16, "percent_of_heat": 2.6}, {"branch": 1, "at": "q = (0, 0, 1/3)", "equivalent_wavevectors": 2, "frequency_cm-1": 31, "speed_km_per_s": 3.1, "lifetime_ps": 43, "percent_of_heat": 2.4}], "heat_capacity_weighted_anharmonic_linewidth_percent_of_frequency": 2.1, "cubic_forces_at_classical_thermal_displacements_percent_of_harmonic": 15, "four_phonon_percent_of_heat_carrying_phonons_scattering": 6, "tunnelling_percent_of_conductivity": 11}, "structure": {"cell": {"a": 5.639, "b": 5.766, "c": 11.841}, "sites": [["Ca", "8c", 0.0107, 0.0551, 0.3452], ["Hf", "4a", 0, 0, 0], ["O", "8c", 0.0955, 0.0416, 0.8321], ["O", "8c", 0.1971, 0.1989, 0.5337]], "relaxed_in": "r²SCAN", "starting_structure": "a calculated one from the Alexandria database"}, "ground_state": {"method": "r²SCAN", "program": "dft", "energy_above_hull_meV_per_atom": 37, "magnetic_order": "none"}, "notes_on_the_results": {"notes": ["The conductivity would be 6% higher without four-phonon scattering, and unchanged in the relaxation-time approximation.", "Our own correction for the longest sound waves, which phono3py's mesh samples poorly, gives 15% of the conductivity.", "The grains' walls are taken to scatter every phonon. The conductivity in grains includes 0.56 W/(m K) of tunnelling, which was calculated again with the walls' scattering added to the modes' widths. The values by axis within one grain include tunnelling.", "Tunnelling isn't calculated again for the mean values without four-phonon scattering and with one isotope of each element, but is held at 0.55 W/(m K).", "By the fitted force constants, the lowest optical mode at Γ is 66 cm⁻¹, moving the atoms mostly along b, with 72% of its kinetic energy on Hf, 16% on O (12% on O2) and 12% on Ca; and the lowest mode of the waves that double the cell, at q = (0, 0, 1/2), is 45 cm⁻¹, moving the atoms mostly along b, with 62% of its kinetic energy on Hf, 20% on Ca and 17% on O (10% on O2). A mode can be low because its atoms are heavy, so these shares needn't show which atom is held most loosely.", "A separate calculation of its harmonic spectrum, by frozen waves, found no imaginary mode at its own wavevectors.", "The remaining notes are on the crystal's structure and ground state.", "Another structure of this formula, one from the Materials Project in space group Pbam, lies 34 meV per atom below the crystal."]}, "run_times": {"this_property": ["Drawing of randomly displaced supercells: 3 s on 4 vCPUs (AMD EPYC).", "r²SCAN single point, 48 runs: from 11 s (112 atoms, 2 k-points) to 60 s (140 atoms, 6 k-points) on 16 vCPUs, summing to 17 min.", "r²SCAN single point, 6 runs (84 atoms, 2 k-points): 18 to 21 s each on 4 vCPUs (AMD EPYC), summing to 1.9 min.", "r²SCAN DFPT permittivity and Born charges with their ground state (28 atoms, 24 k-points, further k-points of its own for the field's response): 19 s on 16 vCPUs (AMD EPYC).", "phono3py and FourPhonon, phonon Boltzmann transport with three-phonon scattering and randomly sampled four-phonon processes, after a fit of force constants to given forces (28 atoms, 189 three-phonon q-points): 7.7 min on 16 vCPUs (AMD EPYC).", "Together these used 6.8 vCPU-hours."]}}